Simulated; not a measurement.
{"formula": "C10H12MoO2S4", "space_group": "P-1", "property": "effective masses", "method": {"name": "r²SCAN+rVV10 without spin–orbit coupling or phonons, as the bare bands' conductivity masses, averaged over each edge's carriers at 300 K", "program": "The DFT code and BoltzTraP2 26.3.1", "known_error": "We have no test on crystals of molecules or on bands as narrow as its electrons', whose masses depend strongly on the functional, and whose real carriers often hop as small polarons."}, "notes": ["A carrier's mass is the harmonic mean over directions.", "The distance to the next band is the least at one k-point, among the states within 0.1 eV of the edge.", "Values are capped at 50 mₑ. A heavier mass is only rough, and the interpolation's noise can make it far too light.", "Coordinates of k are in the reciprocal axes of the conventional cell."], "caution": "The crystal's structure or ground state is in some doubt; see the notes after the results.", "values": {"electron_mass_mₑ": 5.3, "electron_masses_by_direction_mₑ": {"at 4° from [1−1−1]": 2.8, "at 21° from the normal to the bc plane": 5.1, "at 24° from b": "over 50"}, "electron_density_of_states_mass_mₑ": 6.7, "effective_density_of_conduction_states_at_300_K_per_cm3": 4.4e+20, "conduction_bottom_at": "zone-boundary point k = (0, 0.5, −0.5)", "distance_to_the_next_conduction_band_eV": 0.0, "hole_mass_mₑ": 2.3, "hole_masses_by_direction_mₑ": {"at 11° from [111]": 1.2, "at 15° from b": 2.4, "at 17° from a": 20}, "hole_density_of_states_mass_mₑ": 3.1, "effective_density_of_valence_states_at_300_K_per_cm3": 1.4e+20, "valence_top_at": "Γ", "distance_to_the_next_valence_band_eV": 0.18}, "structure": {"cell": {"a": 7.011, "b": 7.337, "c": 13.635, "alpha": 93.23, "beta": 92.26, "gamma": 95.06}, "sites": [["Mo", "2i", 0.226, 0.2789, 0.2365], ["H", "2i", 0.0724, 0.7804, 0.4841], ["H", "2i", 0.146, 0.6344, 0.1104], ["H", "2i", 0.2225, 0.1246, 0.8505], ["H", "2i", 0.1462, 0.8751, 0.1146], ["H", "2i", 0.1718, 0.3547, 0.8418], ["H", "2i", 0.2349, 0.3197, 0.583], ["H", "2i", 0.2829, 0.914, 0.4546], ["H", "2i", 0.2968, 0.7643, 0.0333], ["H", "2i", 0.2906, 0.7648, 0.5514], ["H", "2i", 0.3801, 0.2726, 0.4826], ["H", "2i", 0.3751, 0.1316, 0.5836], ["H", "2i", 0.4036, 0.3039, 0.8808], ["C", "2i", -0.0015, 0.7396, 0.9877], ["C", "2i", 0.0433, 0.1032, 0.2995], ["C", "2i", 0.1567, 0.7536, 0.0654], ["C", "2i", 0.191, 0.2663, 0.9891], ["C", "2i", 0.2512, 0.2631, 0.885], ["C", "2i", 0.2267, 0.7803, 0.4781], ["C", "2i", 0.2774, 0.6305, 0.4074], ["C", "2i", 0.3717, 0.2726, 0.5626], ["C", "2i", 0.3979, 0.0801, 0.2514], ["C", "2i", 0.4648, 0.6081, 0.3876], ["O", "2i", 0.0585, 1.0028, 0.665], ["O", "2i", 0.4933, 0.9621, 0.2605], ["S", "2i", 0.0586, 0.7343, 0.8672], ["S", "2i", 0.0953, 0.4851, 0.3519], ["S", "2i", 0.3663, 0.2685, 0.0801], ["S", "2i", 0.4832, 0.5587, 0.6973]], "relaxed_in": "r²SCAN+rVV10", "starting_structure": "a measured one from the Crystallography Open Database"}, "ground_state": {"method": "r²SCAN+rVV10", "program": "dft", "energy_above_hull_meV_per_atom": 196, "magnetic_order": "none"}, "notes_on_the_results": {"notes": ["The conduction band comes within 0.02 eV of its bottom at Γ too.", "Electrons, whose edge lies at the zone-boundary point k = (0, 0.5, −0.5): 2.77 mₑ at 4° from [1−1−1], 5.07 at 21° from the normal to the bc plane and 89 at 24° from b, with a harmonic mean of 5.27. Their band comes within 0.02 eV of that edge at Γ, where the gap counts as direct. Their density-of-states mass, with all bands and valleys, is 6.72 mₑ. At the edge's own wavevector, the next band lies 0.15 eV higher. Among the states within 0.1 eV of the edge, that vertical distance falls to zero.", "The remaining notes are on the crystal's structure and ground state.", "Its volume ends 6% smaller than in the measured structure from which it began. The calculation leaves out thermal and zero-point expansion.", "In our tests on crystals of molecules, so narrow a gap in r²SCAN+rVV10 was typically 25 to 40% narrower than HSE06's."]}, "run_times": {"this_property": ["r²SCAN+rVV10 single point with band energies, 6 runs (58 atoms, 18 k-points): from 14 s (bands at 1 k-point) to 1.7 min (bands at 320 k-points) on 16 vCPUs (Intel Xeon), summing to 6.7 min.", "BoltzTraP2, band interpolation and Boltzmann transport (58 atoms, 5 bands, 577 irreducible k-points): 6 s on 4 vCPUs (AMD EPYC).", "Together these used 1.8 vCPU-hours."]}}